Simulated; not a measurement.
{"formula": "Ca2Ir2InSn3", "space_group": "Cm", "property": "Bader charges", "method": {"name": "r²SCAN, with Bader's analysis of the density", "program": "our DFT code", "known_error": "In our tests on over 100 crystals, our DFT code's and VASP's mean charges of an element differed by 0.01 e in the median, and by about 0.3 e at most, in perchlorates, where our DFT code's match a calculation with all the electrons."}, "notes": ["Sites are numbered by element in the order of the structure's list, and are given only where an element's atoms differ by 0.05 e or more.", "A Bader charge is not an oxidation state: in a salt it's usually smaller, and in an alloy it also counts how the atoms share the space.", "Our own script averages the atoms' charges, and gives any maximum of the density on a bond between two like atoms of a non-metal or metalloid to those atoms.", "Electrons between the atoms, as in an electride, count as an atom's unless the density has a maximum there.", "The values leave out spin–orbit coupling."], "structure": {"cell": {"a": 10.799, "b": 4.354, "c": 7.58, "beta": 90.33}, "sites": [["Ca", "2a", 0, 0, 0], ["Ca", "2a", 0.1354, 0, 0.5013], ["Ir", "2a", 0.279, 0, 0.9974], ["Ir", "2a", 0.8549, 0, 0.5085], ["In", "2a", 0.4257, 0, 0.2985], ["Sn", "2a", 0.4218, 0, 0.7012], ["Sn", "2a", 0.7116, 0, 0.8014], ["Sn", "2a", 0.7183, 0, 0.2058]], "relaxed_in": "r²SCAN", "starting_structure": "a calculated one from the Open Quantum Materials Database"}, "values": {"mean_charges_e": {"Ca": 1.39, "Ir": -1.6, "In": 0.15, "Sn": 0.09}, "charges_of_unlike_sites_e": {"Sn1": 0.12, "Sn2": 0.12, "Sn3": 0.03}, "mean_basin_volumes_Å3": {"Ca": 13.9, "Ir": 26.8, "In": 23.2, "Sn": 24.5}}, "ground_state": {"method": "r²SCAN", "program": "our DFT code", "energy_above_hull_meV_per_atom": 0, "magnetic_order": "none"}, "run_times": {"this_property": ["Our DFT code, r²SCAN single point with Bader charges (8 atoms, 540 k-points): 19 s on 16 vCPUs (AMD EPYC)."]}}